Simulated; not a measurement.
{"formula": "C14H12N2NiO2", "space_group": "P2_1/c", "property": "band gap", "method": {"name": "HSE06, without phonons or spin–orbit coupling, but for the values that name the coupling", "program": "dft", "known_error": ""}, "notes": ["If this gap lies between the filled and the empty d levels of Ni, HSE06 may overstate it, since in pyrite it sets such levels over 1 eV farther apart than GW does (Zhang and Jiang, 2021, Front. Chem. 9, 747972).", "Coordinates of k are in the reciprocal axes of the conventional cell."], "structure": {"cell": {"a": 12.601, "b": 5.769, "c": 7.835, "beta": 93.45}, "sites": [["N", "4e", 0.0864, 0.2508, 0.9786], ["H", "4e", 0.0548, 0.1165, 0.4063], ["H", "4e", 0.2223, 0.0553, 0.5153], ["H", "4e", 0.2197, 0.5805, 0.3221], ["H", "4e", 0.378, 0.1682, 0.6705], ["H", "4e", 0.4029, 0.6758, 0.4285], ["H", "4e", 0.4839, 0.0565, 0.3523], ["Ni", "2a", 0, 0, 0], ["C", "4e", 0.1826, 0.2179, 0.541], ["C", "4e", 0.1938, 0.6021, 0.6841], ["C", "4e", 0.2405, 0.1141, 0.1424], ["C", "4e", 0.256, 0.7571, 0.7881], ["C", "4e", 0.3451, 0.1654, 0.2039], ["C", "4e", 0.3582, 0.7014, 0.8471], ["C", "4e", 0.4041, 0.0115, 0.3051], ["O", "4e", 0.0975, 0.6643, 0.6341]], "relaxed_in": "r²SCAN+rVV10", "starting_structure": "a measured one from the Crystallography Open Database"}, "values": {"band_gap_eV": 2.97, "gap_type": "direct", "valence_top_at": "Γ", "conduction_bottom_at": "Γ", "least_direct_gap_eV": 2.97, "band_gap_with_spin_orbit_eV": 2.96}, "ground_state": {"method": "r²SCAN+rVV10", "program": "dft", "energy_above_hull_meV_per_atom": 174, "band_gap_eV": 1.81, "magnetic_order": "none"}, "notes_on_the_results": {"notes": ["The valence bands are as high at the zone-boundary point k = (0.5, 0, 0), to within 0.01 eV.", "The gap with spin–orbit coupling is HSE06's, less the 0.01 eV that the coupling takes from the gap in r²SCAN on this structure.", "The remaining notes are on the crystal's structure and ground state.", "Its volume ends 7% smaller than in the measured structure from which it began. The calculation leaves out thermal and zero-point expansion."]}, "run_times": {"this_property": ["HSE06 single point with band energies (62 atoms, 18 k-points, bands at 6 k-points): 43 s on 32 vCPUs (Intel Xeon).", "r²SCAN single point, 2 runs (62 atoms): 5 s (18 k-points) and 21 s (80 k-points) on 16 vCPUs.", "r²SCAN single point with band energies, 2 runs (62 atoms, 18 k-points): 12 s (bands at 10 k-points) and 18 s (bands at 49 k-points) on 16 vCPUs (Intel Xeon).", "r²SCAN+SOC single point with band energies (62 atoms, 18 k-points, with a search for the band edges over many further k-points): 17 s on 16 vCPUs (AMD EPYC).", "Together these used 42 vCPU-minutes.", "Of these, the runs added for a study of the band edges with spin–orbit coupling (methods run: r²SCAN, r²SCAN+SOC) used 19 vCPU-minutes.", "A calculation may also rest on runs that weren't added for it."]}}